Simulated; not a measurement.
{"formula": "ZnMnF4", "space_group": "C2/c", "property": "magnetic ground state among collinear orders", "method": {"name": "r²SCAN+U (U = 1.7 eV on Mn)", "program": "dft", "known_error": "On oxides and halides with a U in our tests, it told rightly whether a magnet has a net moment or is an antiferromagnet in 158 of 184, missed measured ordered moments by 0.3 μB on average, and gave an order to 10 of 11 that really have none. Its competing phases and elements may have used any of our builds. Put on one zero, their energies agreed within 0.13 meV per atom in nine of ten, but about one magnetic run in fifty ended in another state."}, "notes": ["The moments are spins alone, and a site's is that within a sphere whose radius is about 0.4 of its atom's shortest bond.", "In our tests on five chlorides and bromides, the gap in r²SCAN with a U was up to 1.5 eV too narrow. We have tested no fluoride, whose gap may be several eV too narrow."], "caution": "Some of these results are doubtful; see the notes after them.", "values": {"magnetic_order": "antiferromagnetic", "kind_of_order_is_decided_in_this_method": true, "net_moment_μB_per_formula_unit": 0.0, "site_moments_μB": {"Mn": [4.26, -4.26]}, "list_of_orders": [{"order": "spins opposed in all of the Mn–Mn pairs at 3.68 Å, none at 5.12 Å and none at 5.17 Å", "energy_meV_per_magnetic_atom": -3.1}, {"order": "the ground state's order (spins opposed in all of the Mn–Mn pairs at 3.68 Å, none at 5.12 Å and all at 5.17 Å)", "energy_meV_per_magnetic_atom": -3.0}, {"order": "spins opposed in half of the Mn–Mn pairs at 3.68 Å, all at 5.12 Å and none at 5.17 Å", "energy_meV_per_magnetic_atom": -1.7}, {"order": "spins opposed in half of the Mn–Mn pairs at 3.68 Å, none at 5.12 Å and half at 5.17 Å", "energy_meV_per_magnetic_atom": -1.7}, {"order": "parallel spins", "energy_meV_per_magnetic_atom": 0}]}, "structure": {"cell": {"a": 11.103, "b": 5.286, "c": 5.118, "beta": 112.08}, "sites": [["Zn", "4e", 0, 0.2046, 0.25], ["Mn", "4c", 0.25, 0.25, 0], ["F", "8f", 0.1116, 0.0738, 0.6484], ["F", "8f", 0.1366, 0.4216, 0.2167]], "relaxed_in": "r²SCAN+U (U = 1.7 eV on Mn)", "starting_structure": "a calculated one from the Alexandria database"}, "ground_state": {"method": "r²SCAN+U", "program": "dft", "energy_above_hull_meV_per_atom": 50}, "notes_on_the_results": {"notes": ["By their coarse meshes of k-points, the list's energies can be several meV off.", "Another structure of this formula, one from Alexandria in space group P2_1/c, lies 47 meV per atom below the crystal.", "Spins are opposed in all of the Mn–Mn pairs at 3.68 Å and in none at 5.12 Å. The spins form alternating (001) layers, 2.4 Å apart.", "This is the lowest state found from nine collinear starts. The list's distances and energies, per Mn, are from rougher runs with fewer k-points, on the structure relaxed from parallel spins. With the full k-points, and relaxed only where that promised a gain, this state lies 3.0 meV per Mn below parallel spins. Relaxing this order promised next to no gain, so its structure is the one to which the parallel start relaxed. The order that is lowest in the list has no final run to set against this one, so the pattern of the opposed spins is in doubt. The list leaves out further states, from −1.7 up."]}}